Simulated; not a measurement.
{"formula": "SrCuScSe3", "space_group": "P2_1/m", "property": "point defect", "of": {"defect": "Ni on Sc's site"}, "method": {"name": "HSE06 supercell at one k-point, with the atoms held where r²SCAN left them after a search in PBEsol, and corrected for its size", "program": "VASP 6.6.1, with our DFT code for the band gap and the permittivities, our DFT code for the step to the valence-band top, and pydefect 0.10.1 for the correction", "known_error": "Twelve levels of V to Ni in five semiconductors, none an oxide or halide, lay 0.2 eV too near the valence band on average and up to 0.75. Any check of this hybrid's levels against measurement, here or in the notes, used r²SCAN's step from the supercell's highest filled level to the valence-band top. None was repeated with the hybrid's own step, which is used here. That step is calculated in our DFT code, and is taken to be the same in VASP."}, "notes": ["Charges from +3 to −3 were calculated, in a supercell of 48 atoms whose images lie 10.4 Å apart. There, at one mean-value k-point, away from Γ, VASP relaxed 36 defect structures with PBEsol, and then, with r²SCAN, the best at each charge that the defect held. A relaxation stops, often at its first step in the second functional, once it is predicted to gain under 4 meV more in the first or 8 meV in the second, and that gain is counted. One that runs out of steps may have up to 50 meV left. The size correction (after Kumagai and Oba) uses a static permittivity of 12.4 to 18.1 by axis.", "Where Ni has a partly filled d or f shell, its levels are less sure, since its structures and spins come from semilocal functionals, and a hybrid too can misplace such a shell.", "Only the nearest neighbours are listed, so longer bonds may be left out.", "The remaining notes are on the crystal's structure and ground state.", "r²SCAN puts Cu's and Ag's filled d levels too high, so such a compound's gap is typically 0.6 to 1.1 eV too narrow, and can close."], "caution": "Some of these results are doubtful; see the notes after them.", "values": {"host_band_gap_eV": 1.3, "stable_charges": [0, -1], "transition_levels": [{"charges": "0/-1", "above_valence_band_eV": null, "below_conduction_band_eV": null}]}, "structure": {"cell": {"a": 8.25, "b": 3.975, "c": 8.936, "beta": 105.5}, "sites": [["Sr", "2e", 0.1986, 0.25, 0.2465], ["Cu", "2e", 0.0796, 0.25, 0.5853], ["Sc", "2e", 0.676, 0.25, 0.1618], ["Se", "2e", 0.1067, 0.25, 0.8649], ["Se", "2e", 0.5533, 0.25, 0.8432], ["Se", "2e", 0.7656, 0.25, 0.4726]], "relaxed_in": "r²SCAN", "starting_structure": "a calculated one from the Open Quantum Materials Database"}, "ground_state": {"method": "r²SCAN", "program": "our DFT code", "energy_above_hull_meV_per_atom": 6, "magnetic_order": "none"}, "notes_on_the_results": {"notes": ["VASP then ran HSE06 on five of the defect's structures and on the perfect cell, with the atoms held. Those are the states that were stable in r²SCAN or might become so, with any other spin that lay lowest in PBEsol but that neither of the two could hold, and the hybrid hasn't tested any other charge. The valence-band top is the perfect cell's highest level, moved by HSE06's own step from its k-point to the true top, and the gap of 1.3 eV is HSE06's by our DFT code. The step from the perfect cell's highest filled level to the valence-band top is 0.36 eV, by two HSE06 runs in our DFT code on r²SCAN's structures: the perfect supercell at its one k-point, and the crystal's own cell on a k-mesh. Having only one k-point shifts that level, usually downwards through the exact exchange, and counting the step from it cancels that error.", "A carrier that is widely spread in r²SCAN isn't shown to be localised in the hybrid. In so small a cell its exchange with itself and the size correction then make its level too deep, so that isn't settled. In our tests such acceptors came out 0.15 to 0.35 eV deeper than measured.", "As the Fermi level rises through the gap, the defect's charge goes from 0 to −1. (0/−1) isn't settled, and came out 0.03 eV above the valence-band top and 1.28 eV below the conduction-band bottom. No positive state was found to be stable in the gap.", "Counting from the valence-band top, the study from r²SCAN's energies, in the same gap, has (0/−1) not settled.", "At a charge of −1, with two unpaired electrons and 84% of the atoms' spin on one Ni, it has 6 Se at 2.57 to 2.76 Å, where Sc had 6 Se at 2.68 to 2.75 Å. At a charge of 0, with three unpaired electrons and 58% of the atoms' spin on one Ni, it has 6 Se at 2.57 to 2.75 Å, where Sc had 6 Se at 2.68 to 2.75 Å.", "The remaining notes are on the crystal's structure and ground state.", "The crystal lies 6 meV per atom above another structure of this formula, one from OQMD in space group Cmcm."]}, "run_times": {"this_property": ["Our DFT code, r²SCAN single point (12 atoms, 36 k-points): 12 s on 4 vCPUs (AMD EPYC).", "Our DFT code, HSE06 single point with band energies (12 atoms, 48 k-points, bands at 1 k-point): 1.7 min on 16 vCPUs (AMD EPYC).", "Our DFT code, r²SCAN single point with band energies (12 atoms, 72 k-points, bands at 4 k-points): 20 s on 4 vCPUs (AMD EPYC).", "Our DFT code, r²SCAN DFPT Γ-point phonons, permittivity and Born charges with their ground state (12 atoms, 144 k-points, further k-points of its own for the field's response): 2.5 min on 16 vCPUs (AMD EPYC).", "pydefect, finite-size charge corrections, 41 runs: 2 to 3 s each on 4 vCPUs, summing to 1.9 min.", "Our DFT code, HSE06 single point of the perfect supercell for the step to the valence-band top (48 atoms, 1 k-point): 50 s on 16 vCPUs (Intel Xeon).", "Our DFT code, HSE06 single point with band edges for the step to the valence-band top (12 atoms, 84 k-points): 54 s on 16 vCPUs (Intel Xeon).", "Its runs, timed or not, include those on the perfect crystal, and the semilocal search for the defect's structures."]}}